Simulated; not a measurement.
{"formula": "Pd4Pt3Zn2", "space_group": "C2/m", "property": "Bader charges", "method": {"name": "r²SCAN, with Bader's analysis of the density", "program": "our DFT code", "known_error": "In our tests on over 100 crystals, our DFT code's and VASP's mean charges of an element differed by 0.01 e in the median, and by about 0.3 e at most, in perchlorates, where our DFT code's match a calculation with all the electrons."}, "notes": ["Sites are numbered by element in the order of the structure's list, and are given only where an element's atoms differ by 0.05 e or more.", "A Bader charge is not an oxidation state: in a salt it's usually smaller, and in an alloy it also counts how the atoms share the space.", "Our own script averages the atoms' charges, and gives any maximum of the density on a bond between two like atoms of a non-metal or metalloid to those atoms.", "Electrons between the atoms, as in an electride, count as an atom's unless the density has a maximum there.", "The values leave out spin–orbit coupling."], "structure": {"cell": {"a": 11.808, "b": 3.935, "c": 6.003, "beta": 108.97}, "sites": [["Pd", "4i", 0.2233, 0, 0.3232], ["Pd", "4i", 0.445, 0, 0.6684], ["Pt", "2a", 0, 0, 0], ["Pt", "4i", 0.1165, 0, 0.6814], ["Zn", "4i", 0.338, 0, 0.9967]], "relaxed_in": "r²SCAN", "starting_structure": "a calculated one from the Alexandria database"}, "values": {"mean_charges_e": {"Pd": -0.04, "Pt": -0.38, "Zn": 0.66}, "charges_of_unlike_sites_e": {"Pd1": -0.08, "Pd2": -0.01}, "mean_basin_volumes_Å3": {"Pd": 14.8, "Pt": 17.3, "Zn": 10.4}}, "ground_state": {"method": "r²SCAN", "program": "our DFT code", "energy_above_hull_meV_per_atom": 23, "magnetic_order": "none"}, "run_times": {"this_property": ["Our DFT code, r²SCAN single point with Bader charges (9 atoms, 720 k-points): 20 s on 16 vCPUs (AMD EPYC)."]}}